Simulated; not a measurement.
{"formula": "K3AgCd2Cl9", "space_group": "P-3m1", "property": "magnetic ground state among collinear orders", "method": {"name": "r²SCAN+rVV10", "program": "dft", "known_error": "On oxides and halides that come out as metals without a U in our tests, it told rightly whether a magnet has a net moment or is an antiferromagnet in 25 of 44, and gave moments to 32 of 38 that have no magnetic order. Its competing phases and elements may have used any of our builds. Put on one zero, their energies agreed within 0.13 meV per atom in nine of ten, but about one magnetic run in fifty ended in another state."}, "notes": ["The moments are spins alone, and a site's is that within a sphere whose radius is about 0.4 of its atom's shortest bond.", "A label such as Cl2 counts that element's sites, in the structure's order.", "Without a U, r²SCAN+rVV10 can turn an insulating oxide or halide with moments into a metal.", "r²SCAN+rVV10 can give a metal moments that are too large, or that the real one lacks, and can choose the wrong order."], "caution": "Some of these results are doubtful; see the notes after them.", "values": {"magnetic_order": "antiferromagnetic", "kind_of_order_is_decided_in_this_method": true, "net_moment_μB_per_formula_unit": 0.0, "site_moments_μB": {"Ag": [0.31, -0.31], "Cl2": [0.07, -0.07]}, "list_of_orders": [{"order": "the ground state's order (spins opposed in none of the Ag–Ag pairs at 7.24 Å and all at 8.89 Å)", "energy_meV_per_magnetic_atom": -5.1}, {"order": "parallel spins", "energy_meV_per_magnetic_atom": 0}, {"order": "spins opposed in 1/3 of the Ag–Ag pairs at 7.24 Å and half at 8.89 Å", "energy_meV_per_magnetic_atom": 1.1}, {"order": "no moments", "energy_meV_per_magnetic_atom": 16.9}]}, "structure": {"cell": {"a": 7.237, "c": 8.895}, "sites": [["K", "1a", 0, 0, 0], ["K", "2d", "1/3", "2/3", 0.3428], ["Ag", "1b", 0, 0, 0.5], ["Cd", "2d", "1/3", "2/3", 0.8313], ["Cl", "3e", 0.5, 0, 0], ["Cl", "6i", 0.1668, 0.8332, 0.6641]], "relaxed_in": "r²SCAN+rVV10", "starting_structure": "a calculated one from the Alexandria database"}, "ground_state": {"method": "r²SCAN+rVV10", "program": "dft", "energy_above_hull_meV_per_atom": 75}, "notes_on_the_results": {"notes": ["By their coarse meshes of k-points, the list's energies can be several meV off.", "Spins are parallel out to 7.24 Å, and opposed in all of the Ag–Ag pairs at 8.89 Å and in all at 11.47 Å. The spins form alternating (001) layers, 8.9 Å apart. With its spins parallel, the net moment is 0.94 μB per formula unit, which counts the spin outside the spheres too.", "This is the lowest state found from seven collinear starts. The list's distances and energies, per Ag, are from rougher runs with fewer k-points, on the structure relaxed from parallel spins. With the two compared states relaxed and with the full k-points, this state lies 10.7 meV per Ag below parallel spins. The list leaves out further states, from +21 up.", "The ground state's Fermi level lies about 0.3 eV below a gap of about 2.2 eV, with 2 holes between them for every 30 atoms."]}}